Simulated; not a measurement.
{"formula": "La2Pd4BiAs3", "space_group": "P-4m2", "property": "band gap", "method": {"name": "HSE06, without phonons or spin–orbit coupling", "program": "dft", "known_error": "In our tests HSE06 closed several narrow gaps, of up to 0.3 eV, and an optical one of 0.75 eV. A zero can also be false where the real crystal has a lower symmetry."}, "values": {"band_gap_eV": 0.0, "band_gap_with_spin_orbit_eV": null}, "structure": {"cell": {"a": 4.381, "c": 10.917}, "sites": [["La", "2g", 0, 0.5, 0.2259], ["Pd", "1a", 0, 0, 0], ["Pd", "1b", 0.5, 0.5, 0], ["Pd", "2g", 0, 0.5, 0.6503], ["Bi", "1c", 0.5, 0.5, 0.5], ["As", "1d", 0, 0, 0.5], ["As", "2g", 0, 0.5, 0.874]], "relaxed_in": "r²SCAN", "starting_structure": "a calculated one from the Alexandria database"}, "ground_state": {"method": "r²SCAN", "program": "dft", "energy_above_hull_meV_per_atom": 80, "band_gap_eV": 0.0, "band_gap_with_spin_orbit_eV": 0.0, "magnetic_order": "none"}, "notes_on_the_results": {"notes": ["HSE06 with spin–orbit coupling wasn't run, since so plain a metal would have no gap with it either."]}, "run_times": {"this_property": ["HSE06 single point with band energies (10 atoms, 72 k-points, bands at 5 k-points): 39 s on 16 vCPUs (AMD EPYC)."]}}